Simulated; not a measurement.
{"formula": "CrN", "space_group": "I4_1md", "property": "electric field gradients and quadrupole couplings", "method": {"name": "r²SCAN", "program": "dft", "known_error": "In our tests on 74 crystals, none a known magnet or with a U, 83 quadrupole couplings lay typically 10% from the measured ones, but small ones can be far off, and in four salts with nearly degenerate d orbitals Fe's Mössbauer splittings were mostly 1.6 to 3 times too large."}, "notes": ["The gradients are for atoms at rest. Vzz is the tensor's principal value of largest size. A coupling is the size of eQVzz/h, for the isotope's tabulated quadrupole moment Q (Stone, IAEA, INDC(NDS)-0833, 2021).", "The remaining notes are on the crystal's structure and ground state.", "r²SCAN can give a metal moments that are too large, or that the real one lacks, and can choose the wrong order."], "caution": "Some of these results are doubtful; see the notes after them.", "structure": {"cell": {"a": 2.665, "c": 9.294}, "sites": [["Cr", "4a", 0, 0, 0], ["N", "4a", 0, 0, 0.4164]], "relaxed_in": "r²SCAN", "starting_structure": "a calculated one from the Alexandria database"}, "values": {"sites": {"Cr": {"Vzz_1e21_V_per_m2": 0.75, "asymmetry": 0.19, "isotope": "53Cr", "quadrupole_coupling_size_MHz": 2.72, "highest_NQR_line_MHz": 1.37}, "N": {"Vzz_1e21_V_per_m2": 0.83, "asymmetry": 0.83, "isotope": "14N", "quadrupole_coupling_size_MHz": 0.41, "highest_NQR_line_MHz": 0.393}}}, "ground_state": {"method": "r²SCAN", "program": "dft", "energy_above_hull_meV_per_atom": 360, "magnetic_order": "antiferromagnetic"}, "notes_on_the_results": {"notes": ["By Löwdin's projections, N's p orbital along the axis of Vzz holds 1.37 electrons, and the two across it 1.40 each on average. These counts move charge from anions to cations, so they compare only between sites with like neighbours, and to about 0.03 electron. In our tests an imbalance of under 0.2 electron followed the gradient poorly.", "At Cr, a coarser mesh of k-points may change the gradient by up to a quarter, or by 0.04 × 10²¹ V/m² where it is small.", "The gradients are those of the magnetic state, whose order, uneven filling of the orbitals or slight distortion can give a site a gradient or an asymmetry that the structure's symmetry forbids. Where it makes a site's atoms differ, the largest is given. Vzz runs from −0.11 to +0.83 at N and from +0.39 to +0.75 at Cr. An NQR line leaves out the hyperfine field of that order, which would split it.", "Where the asymmetry is near 1, Vzz's sign and axis say little.", "The remaining notes are on the crystal's structure and ground state.", "The crystal lies 360 meV per atom above another structure of this formula, a measured one (COD 9016422) in space group Fm-3m.", "In its magnetic order, a distortion strains the crystal by up to 1.1% and shifts atoms by up to 0.04 Å, which is averaged out in the structure that is given."]}, "run_times": {"this_property": ["r²SCAN single point with electric field gradients, 2 runs (8 atoms, spin-polarised): 50 s (2,916 k-points) and 1.8 min (6,171 k-points) on 16 vCPUs (AMD EPYC).", "r²SCAN single point (8 atoms, 1,344 k-points, spin-polarised): 29 s on 16 vCPUs (AMD EPYC).", "Together these used 50 vCPU-minutes."]}}